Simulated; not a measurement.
{"formula": "V2Se", "space_group": "P4/nmm", "property": "magnetic ground state among collinear orders", "method": {"name": "r²SCAN+rVV10", "program": "dft", "known_error": "On metals of V to Ni other than oxides and halides in our tests, it told rightly whether a magnet has a net moment or is an antiferromagnet in 82 of 96, made strong magnets' net moments 14% too large on average, and gave moments to 13 of 22 that have no magnetic order. Its competing phases and elements may have used one too. Put on one zero, their energies agreed within 0.13 meV per atom in nine of ten, but about one magnetic run in fifty ended in another state."}, "notes": ["The moments are spins alone, and a site's is that within a sphere whose radius is about 0.4 of its atom's shortest bond.", "A label such as V1 counts that element's sites, in the structure's order.", "r²SCAN+rVV10 can give a metal moments that are too large, or that the real one lacks, and can choose the wrong order."], "caution": "Some of these results are doubtful; see the notes after them.", "values": {"magnetic_order": "antiferromagnetic", "kind_of_order_is_decided_in_this_method": false, "net_moment_μB_per_formula_unit": 0.0, "site_moments_μB": {"V1": [0.41, -0.41], "V2": [0.79, -0.79], "Se": [0.06, -0.06]}, "list_of_orders": [{"order": "the ground state's order (spins opposed in none of the V1–V1 pairs at 2.62 Å, all of the V1–V2 pairs at 2.66 Å, none of the V2–V2 pairs at 3.14 Å and all at 5.82 Å)", "energy_meV_per_magnetic_atom": -1.4}, {"order": "spins opposed in none of the V1–V1 pairs at 2.62 Å, all of the V1–V2 pairs at 2.66 Å, none of the V2–V2 pairs at 3.14 Å and none at 5.82 Å", "energy_meV_per_magnetic_atom": 0}, {"order": "spins opposed in all of the V1–V1 pairs at 2.62 Å, all of the V1–V2 pairs at 2.66 Å, none of the V2–V2 pairs at 3.14 Å and none at 5.82 Å", "energy_meV_per_magnetic_atom": 9.3}]}, "structure": {"origin_choice": 2, "cell": {"a": 3.141, "c": 9.664}, "sites": [["V", "2c", 0.25, 0.25, 0.0715], ["V", "2c", 0.25, 0.25, 0.777], ["Se", "2c", 0.25, 0.25, 0.3446]], "relaxed_in": "r²SCAN+rVV10", "starting_structure": "a calculated one, made by putting other elements into a structure from the Materials Project or the Crystallography Open Database and relaxing it with the learned potential PET-OMat"}, "ground_state": {"method": "r²SCAN+rVV10", "program": "dft", "energy_above_hull_meV_per_atom": 172}, "notes_on_the_results": {"notes": ["By their coarse meshes of k-points, the list's energies can be several meV off.", "Another structure of this formula, one built by analogy in space group C2/m, lies 65 meV per atom below the crystal.", "The magnetic order is undecided, since the lowest states are too close to rank with confidence. One of them has a net moment of 0.4 μB per formula unit, and the values are for another. Spins are parallel out to 2.62 Å, and opposed in all of the V1–V2 pairs at 2.66 Å and in all at 2.85 Å.", "This is the lowest state found from 18 collinear starts. The list's distances and energies, per V, are from rougher runs with fewer k-points, on the structure relaxed from parallel spins. With the two compared states relaxed and with the full k-points, this state lies 1.4 meV per V below the state that parallel spins led to. Some spins of a parallel start turned over by themselves, so there is no relaxed parallel state to compare with. The list leaves out further states, from +9.6 up."]}}